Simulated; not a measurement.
{"formula": "FrRbTeF6", "space_group": "P3", "property": "refractive index and optical absorption", "method": {"name": "r²SCAN by independent particles, moved to HSE06's gap, without excitons, local fields, phonons or spin–orbit coupling", "program": "dft", "known_error": "In our tests on 54 crystals with direct gaps over 1.2 eV, it missed the refractive index measured below the gap by 3% on average, while Abbe numbers were about a quarter too high, and absorption near the edge was often only half the measured."}, "notes": ["If p, d or f levels of Te form a band edge, spin–orbit coupling mixes them, which can brighten a weak or forbidden transition, though not one that parity forbids.", "The onsets rest on HSE06's gap, which is too narrow in such halides, and leave out excitons, which lower a real edge and so take back part of that error. In our tests on five, that gap lay from 1.5 eV under the measured edge of absorption to 0.3 above it.", "Coordinates of k are in the reciprocal axes of the conventional cell.", "The remaining notes are on the crystal's structure and ground state.", "Nearly all the compounds of Fr from which the hull is built are copies of like elements' compounds, so a missing competing phase is likelier than usual.", "The gap of a halide in r²SCAN is typically 25 to 35% too narrow, by our tests.", "With spin–orbit coupling a gap in r²SCAN is usually too narrow, so it needn't be nearer the real one than the gap without."], "caution": "Some of these results are doubtful; see the notes after them.", "values": {"refractive_index_at_long_wavelengths": 1.6, "electronic_permittivity": 2.57, "refractive_index_at_589_nm": 1.62, "refractive_index_at_589_nm_by_polarisation": {"across c": 1.64, "along c": 1.58}, "birefringence_at_long_wavelengths": 0.061, "birefringence_at_589_nm": 0.066, "abbe_number": 46, "onset_of_direct_absorption_at_1_per_μm_eV": 6.22, "onset_above_band_gap_eV": 0.05, "onset_of_direct_absorption_at_10_per_μm_eV": 6.24, "direct_absorption_at_589_nm_per_μm": 0, "efficiency_of_an_ideal_solar_cell_0.5_μm_thick_by_direct_absorption_percent": 0.0}, "structure": {"cell": {"a": 6.701, "c": 4.442}, "sites": [["Fr", "1a", 0, 0, 0], ["Rb", "1b", "1/3", "2/3", 0.3968], ["Te", "1c", "2/3", "1/3", 0.7672], ["F", "3d", 0.0223, 0.4686, 0.8937], ["F", "3d", 0.4113, 0.2364, 0.4774]], "relaxed_in": "r²SCAN", "starting_structure": "a guess, made by putting other elements into another crystal's structure, with its cell estimated from like compounds, by learned potentials and a fit to DFT's volumes"}, "ground_state": {"method": "r²SCAN", "program": "dft", "energy_above_hull_meV_per_atom": 3, "magnetic_order": "none"}, "notes_on_the_results": {"notes": ["Every transition is moved up by 0.96 eV, which makes the least direct gap 6.22 eV, as in HSE06. The band gap in HSE06 is 6.17 eV, and without phonons nothing is absorbed between the two.", "The transition across r²SCAN's least direct gap, at a point near k = (0.67, −0.33, 0.49), is weak: its Kane energy 2|p|²/m is 0.83 eV, as a mean over polarisations (0.00 across c and 2.5 along c). The first transition at that point whose mean Kane energy is 1 eV or more lies 0.82 eV higher. But absorption is strong just above that gap, so the transition across the least direct gap doesn't describe the edge.", "The polarisations' onsets lie close together: their spread, from where one reaches 1 per μm to where all do, is 0.07 eV.", "Up to 13 eV, the mean ε₂, smoothed by 0.1 eV, has peaks of 5.2 at 7.0 eV, 1.3 at 8.9 eV, 3.3 at 9.7 eV and 2.3 at 12.6 eV.", "Spin–orbit coupling, which is left out, narrows the least direct gap by 0.15 eV, and may move the onsets by as much."]}, "run_times": {"this_property": ["HSE06 single point with band energies (9 atoms, 36 k-points, bands at 4 k-points): 22 s on 16 vCPUs (Intel Xeon).", "r²SCAN single point with independent-particle optics, 2 runs (9 atoms, 144 k-points): 41 s (1 k-point for the optics, 21 empty bands) and 9.4 min (35 empty bands, k·p interpolation between the k-points) on 4 vCPUs (Intel Xeon).", "Together these used 46 vCPU-minutes."]}}